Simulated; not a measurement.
{"formula": "Cs2In2(Te4O10)(TeO3)2", "space_group": "P-1", "property": "relaxed structure and ground state", "method": {"name": "BEEF-vdW", "program": "VASP 6.6.1", "in_general": "The crystal is relaxed with density functional theory in VASP, a plane-wave PAW code, using BEEF-vdW, a nonlocal van der Waals functional that was trained on molecules, solids and surfaces, with spin. DFT starts from a learned potential's guess (PET-MAD or PET-OMat) where that lies near the starting structure, and from the starting structure too where the guess goes far. A few collinear magnetic orders are tried wherever a moment survives, and the relaxation keeps the starting symmetry unless such an order lowers it. All this is at 0 K, for perfectly ordered crystals, without zero-point energy, spin–orbit coupling or a Hubbard U. VASP gives the energies, forces and stresses, and our own optimiser moves the atoms and the cell, with the stress corrected for the finite cutoff."}, "notes": ["Its formula, as written here, counts as 2 formula units."], "values": {"volume_Å3_per_atom": 19.5, "density_g_per_cm3": 4.97, "formation_energy_eV_per_atom": -1.299, "band_gap_eV": 3.13, "least_direct_gap_eV": 3.15, "magnetic_order": "none"}, "structure": {"cell": {"a": 5.913, "b": 8.046, "c": 11.519, "alpha": 79.46, "beta": 89.49, "gamma": 70.45}, "sites": [["Cs", "2i", 0.1854, 0.6074, 0.3388], ["In", "1a", 0, 0, 0], ["In", "1f", 0.5, 0, 0.5], ["Te", "2i", 0.0724, 0.8286, 0.6509], ["Te", "2i", 0.2145, 0.5184, 0.9189], ["Te", "2i", 0.4875, 0.0236, 0.1661], ["O", "2i", 0.1173, 0.4595, 0.1021], ["O", "2i", 0.1724, 0.2209, 0.4254], ["O", "2i", 0.1857, 0.757, 0.925], ["O", "2i", 0.2287, 0.5828, 0.7318], ["O", "2i", 0.2459, 0.1247, 0.9049], ["O", "2i", 0.2684, 0.9004, 0.152], ["O", "2i", 0.2826, 0.8199, 0.5257], ["O", "2i", 0.3987, 0.0759, 0.674]], "relaxed_in": "BEEF-vdW", "starting_structure": "a measured one from the Crystallography Open Database", "before_relaxation": {"space_group": "P-1", "cell": {"a": 5.808, "b": 7.746, "c": 11.288, "alpha": 79.55, "beta": 89.42, "gamma": 69.38}, "sites": [["Cs", "2i", 0.1813, 0.61, 0.3391], ["In", "1a", 0, 0, 0], ["In", "1f", 0.5, 0, 0.5], ["Te", "2i", 0.0766, 0.8259, 0.6523], ["Te", "2i", 0.2215, 0.5085, 0.9205], ["Te", "2i", 0.4861, 0.0241, 0.1659], ["O", "2i", 0.1107, 0.465, 0.1026], ["O", "2i", 0.1648, 0.2218, 0.4293], ["O", "2i", 0.184, 0.7561, 0.9228], ["O", "2i", 0.2338, 0.5731, 0.7342], ["O", "2i", 0.2395, 0.1287, 0.9023], ["O", "2i", 0.2743, 0.8955, 0.1481], ["O", "2i", 0.2936, 0.8137, 0.5306], ["O", "2i", 0.4068, 0.0767, 0.6727]]}}, "measured": ["Measured at 298 K: a = 5.808 Å, b = 7.746 Å, c = 11.288 Å, α = 79.55°, β = 89.42° and γ = 69.38° (Bae et al., Inorganic Chemistry, 2014; COD 4341257). The relaxed volume is 8.6% larger. In the measured cell, the relaxed fractional coordinates put every atom within 0.08 Å of its measured place."], "notes_on_the_results": {"notes": ["Relaxed Cs₂In₂(Te₄O₁₀)(TeO₃)₂ (its formula unit is taken as CsInTe₃O₈): space group P-1, 26 atoms in the primitive cell, 19.50 Å³ per atom, 4.97 g/cm³", "Neighbours: Cs has 10 O at 3.05 to 3.88 Å [1 more O at 4.08 Å]. In1 and In2 have 6 O at 2.19 to 2.22 Å [InO₆ octahedron, angles 87 to 93°]. Te1 and Te3 have 3 O at 1.89 to 1.94 Å [TeO₃ trigonal pyramid]. Te2 has 4 O at 1.88 to 2.19 Å. O1 has 2 Te at 1.92 and 2.19 Å (102° apart) and 1 Cs at 3.25 Å. O2 and O7 have 1 Te at 1.89 Å, 1 In at 2.19 to 2.22 Å (Te–O–In 120°) and 2 Cs (1 at 3.11 to 3.15 and 1 at 3.62 to 3.88 Å). O3 has 1 Te at 1.88 Å and 1 In at 2.22 Å (Te–O–In 147°). O4 has 2 Te at 1.94 and 2.13 Å (119° apart) and 2 Cs at 3.44 and 3.46 Å. O5 and O8 have 1 Te at 1.90 to 1.91 Å, 1 In at 2.21 to 2.22 Å (Te–O–In 118 to 136°) and 1 Cs at 3.53 to 3.64 Å. O6 has 1 Te at 1.90 Å, 1 In at 2.22 Å (Te–O–In 119°) and 1 Cs at 3.05 Å. The shortest Cs–Te distance is 4.25 Å.", "Formation energy: −1.299 eV per atom, from bcc Cs (space group Im-3m), tetragonal In (space group I4/mmm), trigonal Te (space group P3_121) and O₂ molecules.", "Magnetism: no moments survive from a start with parallel spins.", "Band gap (BEEF-vdW): 3.13 eV, indirect, from a point near k = (0.34, 0.59, 0.51) to the zone-boundary point k = (0.5, 0.5, 0.5). At their nearest, the two edges' k-points lie 0.22 Å⁻¹ apart. The least direct gap is 3.15 eV, at the zone-boundary point k = (0.5, 0.5, 0.5). Here k is in the reciprocal axes of the conventional cell."]}, "run_times": {"this_calculation": ["The learned potential PET-MAD, first guess at the structure, which DFT may not use (26 atoms): 19 s on 4 vCPUs (Intel Xeon).", "VASP, BEEF-vdW single point, 2 runs (26 atoms): 8.9 min (48 k-points) and 10 min (12 k-points, spin-polarised, light settings) on 32 vCPUs (AMD EPYC).", "The learned potential PET-OMat, finite-difference Hessian to precondition DFT's relaxation (26 atoms): 16 s on 4 vCPUs (Intel Xeon).", "VASP, BEEF-vdW relaxation (26 atoms, 12 k-points, 4 steps): 6.9 min on 32 vCPUs (AMD EPYC).", "VASP, BEEF-vdW single point with band energies (26 atoms, 24 k-points, bands at 165 k-points): 13 min on 32 vCPUs (Intel Xeon).", "Together these used 21 vCPU-hours."]}}